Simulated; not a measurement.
{"formula": "LaAlSi2", "space_group": "P-3m1", "property": "electric field gradients and quadrupole couplings", "method": {"name": "r²SCAN", "program": "dft", "known_error": "In our tests on 74 crystals, 83 quadrupole couplings of various elements lay typically 10% from the measured ones, and within 25% four times in five, though small ones can be far off."}, "notes": ["The gradients are for atoms at rest. Vzz is the tensor's principal value of largest size. A coupling is the size of eQVzz/h, for the isotope's tabulated quadrupole moment Q (Stone, IAEA, INDC(NDS)-0833, 2021). A site's number counts its element's sites in the structure's order."], "caution": "Some of these results are doubtful; see the notes after them.", "structure": {"cell": {"a": 4.173, "c": 11.534}, "sites": [["La", "2c", 0, 0, 0.1833], ["Al", "2d", "1/3", "2/3", 0.4196], ["Si", "2d", "1/3", "2/3", 0.0053], ["Si", "2d", "1/3", "2/3", 0.6409]], "relaxed_in": "r²SCAN", "starting_structure": "a measured one from the Crystallography Open Database"}, "values": {"sites": {"La": {"Vzz_1e21_V_per_m2": -0.44, "asymmetry": 0.0, "isotope": "139La", "quadrupole_coupling_size_MHz": 2.17, "highest_NQR_line_MHz": 0.466}, "Al": {"Vzz_1e21_V_per_m2": -0.11, "asymmetry": 0.0, "Vzz_axis": "along c (towards a neighbouring Si)", "isotope": "27Al", "quadrupole_coupling_size_MHz": 0.404, "highest_NQR_line_MHz": 0.121}, "Si1": {"Vzz_1e21_V_per_m2": -3.43, "asymmetry": 0.0}, "Si2": {"Vzz_1e21_V_per_m2": -0.34, "asymmetry": 0.0}}}, "ground_state": {"method": "r²SCAN", "program": "dft", "energy_above_hull_meV_per_atom": 0, "magnetic_order": "none"}, "notes_on_the_results": {"notes": ["At Al, a coarser mesh of k-points changes the gradient by 6%.", "By Löwdin's projections, Al's p orbital along the axis of Vzz holds 0.66 electrons, and the two across it 0.63 each on average. These counts move charge from anions to cations, so they compare only between sites with like neighbours, and to about 0.03 electron. So small an imbalance says little about the gradient.", "At La, Si1 and Si2, a coarser mesh of k-points may change the gradient by up to a quarter, or by 0.04 × 10²¹ V/m² where it is small."]}, "run_times": {"this_property": ["r²SCAN single point with electric field gradients (8 atoms, 2,800 k-points): 9 s on 16 vCPUs (Intel Xeon).", "r²SCAN single point with electric field gradients (8 atoms, 1,125 k-points): 16 s on 4 vCPUs (Intel Xeon).", "r²SCAN single point (8 atoms, 576 k-points): 16 s on 4 vCPUs (Intel Xeon).", "Together these used 4.5 vCPU-minutes."]}}